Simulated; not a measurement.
{"formula": "Ni2Pd3Cu", "space_group": "P4/mmm", "property": "plasma frequency and Fermi velocity", "method": {"name": "r²SCAN", "program": "The DFT code and BoltzTraP2 26.3.1", "known_error": "In our tests on 28 metals, its plasma frequencies missed the measured ones by 13% in the median and were mostly too high, most of all in the magnets Fe and FeSn, at 1.7 and 2.6 times the measured."}, "notes": ["BoltzTraP2 interpolated the bands from 598 irreducible k-points. The sums over the Fermi surface are at 300 K, without spin–orbit coupling. The plasma frequency is Drude's, unscreened. All electrons are taken to have one mean free path λ, which isn't calculated. Correlations that make electrons heavier are left out.", "These are the figures of the magnetic order that is given, and can change much with that order.", "The remaining notes are on the crystal's structure and ground state.", "r²SCAN can give a metal moments that are too large, or that the real one lacks, and can choose the wrong order."], "caution": "The crystal's structure or ground state is in some doubt; see the notes after the results.", "values": {"plasma_frequency_eV": 6.03, "rms_fermi_velocity_1e5_m_per_s": 3.91, "resistivity_times_mean_free_path_1e-16_ohm_m2": 7.58, "lowest_plasma_frequency_eV": 5.75, "highest_plasma_frequency_eV": 6.17, "resistivity_times_mean_free_path_along_best_axis_1e-16_ohm_m2": 6.74, "resistivity_times_mean_free_path_along_worst_axis_1e-16_ohm_m2": 10.1, "spin_polarisation_of_current_percent": 44}, "structure": {"cell": {"a": 2.723, "c": 10.551}, "sites": [["Ni", "2g", 0, 0, 0.1666], ["Pd", "1c", 0.5, 0.5, 0], ["Pd", "2h", 0.5, 0.5, 0.3304], ["Cu", "1b", 0, 0, 0.5]], "relaxed_in": "r²SCAN", "starting_structure": "a calculated one from the Alexandria database"}, "ground_state": {"method": "r²SCAN", "program": "dft", "energy_above_hull_meV_per_atom": 43, "magnetic_order": "ferromagnetic", "kind_of_order_is_decided_in_this_method": false}, "notes_on_the_results": {"notes": ["The plasma frequency is 6.17 eV in the ab plane and 5.75 along c, with a root mean square of 6.03.", "The resistivity times λ is 6.74 × 10⁻¹⁶ Ω m² in the ab plane and 10.1 along c, with a harmonic mean of 7.58.", "The mean plasma frequency is 5.11 eV for the majority spin and 3.20 eV for the minority spin, which add in squares. In these sums the two spins have 0.15 and 1.03 states per eV and atom, with root-mean-square velocities of 9.18 and 2.23 × 10⁵ m/s. With one relaxation time, the current's spin polarisation is 44%, in favour of the majority spin.", "The remaining notes are on the crystal's structure and ground state.", "The magnetic order is undecided, since the lowest states are too close to rank with confidence."]}, "run_times": {"this_property": ["r²SCAN single point with band energies (6 atoms, 1,296 k-points, bands at 98 k-points, spin-polarised): 40 s on 4 vCPUs (AMD EPYC).", "r²SCAN single point with band energies, 5 runs (6 atoms, 1,296 k-points, spin-polarised): from 14 s (bands at 299 k-points) to 20 s (bands at 320 k-points) on 16 vCPUs (AMD EPYC), summing to 85 s.", "BoltzTraP2, band interpolation and Boltzmann transport, 3 runs (6 atoms): from 35 s (20 bands, 98 irreducible k-points) to 40 s (21 bands, 598 irreducible k-points) on 4 vCPUs (AMD EPYC), summing to 1.8 min.", "Together these used 33 vCPU-minutes."]}}